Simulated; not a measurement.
{"material": "amorphous Ti₀.₆Al₀.₄O₁.₃₁N₀.₃₃ on monolayer MoS₂", "family": "amorphous insulators on monolayer channels", "design": {"channel": "MoS2", "host": "Ti", "guest": "Al", "share": 0.4, "nitrogen": 0.2}, "what": "one periodic stack of amorphous Ti₀.₆Al₀.₄O₁.₃₁N₀.₃₃ and monolayer MoS₂, with two interfaces", "formula": "Al19Mo12Ti29H8N17O65S24", "method": "A stack is periodic, with one perfect trigonal prismatic sheet of 12 formula units between the two faces of a film of the insulator. The film was melted and quenched alone by the learned potential PET-MAD, with every mass set to 25 u, and four hydrogens on each face, which extra anions balance (two H₂O in an oxide). Restraints kept it within 21 Å, the anions apart, and each hydrogen on an anion near its face. That potential, with D3's dispersion, laid the sheet on the film and set the stack's height. Then r²SCAN+rVV10 relaxed its atoms for up to about eight steps at Γ, and r²SCAN at one other k-point lined up the sheet and the film's middle by the potentials at their atoms. The insulator's edges are medians over 6 cells of the glass alone, which PET-MAD quenched and r²SCAN relaxed. They are from PBE0 with 1/ε∞ of exact exchange, in one snapshot of PET-MAD's zero-point and 300 K vibrations. The sheet is cut from the 2H crystal, as r²SCAN+rVV10 relaxes that. Its edges are the free sheet's in HSE06, each moved as spin–orbit coupling moves r²SCAN's. The code is our DFT code, but for the crystal, the spin–orbit shifts and the glass's ε∞, which are VASP's.", "check_against_measurements": {"summary": "This method failed its check, against 20 barriers for holes by photoemission on MoS₂ and WS₂ of one or more layers. A change of insulator was 1.31 eV off (root mean square), where 0.5 was allowed and predicting no change gives 1.28. The values were 1.0 eV off, and the worst, one each of TiO₂ and ZnO, 2.5 eV. Three changes of channel on silica were 0.95 eV off, against 0.57. Six conduction edges by internal photoemission were from 0.4 eV too low to 1.4 eV too high. These figures are from before hydrogen was tethered to the anions in the melt. The channel's gap, which the barrier for electrons subtracts, is unchecked, as are the density, the permittivity and the bonds.", "properties": {}}, "caveats": ["The barriers rest on the dipoles of the film's faces, which the potential and the assumed amount of hydrogen set, and the standard errors leave that out. The potential feels no long-range field, and nothing keeps a film unpolarised. So a stack's barriers are for the film's middle, between faces whose own can differ by 2 eV. An insulator that is grown on a sheet may meet it quite differently, and its screening of the sheet's gap isn't included.", "A stack has a gap if r²SCAN gives it over 0.3 eV at its one k-point. The others are averaged in, and the mean is unsound if they are the majority.", "By our own rule, a cell is partly crystallised if its cations' strongest Bragg peak is over half a perfect crystal's. Glassy ones have 0.15 to 0.4 of it, and some lie between.", "The hybrid's gaps of these glasses can miss those of real films by about 2 eV either way. Silica's is 9.9 eV against a measured 8.9 (Afanas'ev and Stesmans, 2000).", "The quick quench leaves defects in some films, such as molecules of water, or silicon with under four anions."], "against_photoemission": "This very pair wasn't compared. In the check's TiO₂ on monolayer MoS₂, the barrier for holes is within 0.1 eV of one group's measured value. In the check's TiO₂ on multilayer MoS₂, the barrier for holes is 2.49 eV above one group's measured value. Those two groups' measurements conflict by about 2.5 eV, once the calculated change with thickness is allowed for. Nitrogen moves the valence edge, and this design may miss by another amount.", "this_stack": {"electron_barrier_ev": 0.445, "hole_barrier_ev": 1.575, "r2scan_gap_at_one_k_point_ev": 1.584}, "mean_of_all_stacks": {"electron_barrier_ev": 0.739, "hole_barrier_ev": 1.278, "percent_with_a_gap": 100.0}, "partly_crystallised": false, "strongest_bragg_peak_of_the_cations": 0.342, "closest_pair_across_without_hydrogen": {"atoms": "S–O", "angstrom": 3.13}, "hydrogens_on_no_anion": 0, "oxygens_with_two_or_more_hydrogens": 0, "quench_ps": 14.7, "structure_from_learned_potential": {"lattice_angstrom": [[11.0, 0.0, 0.0], [-5.5, 9.526, 0.0], [0.0, 0.0, 26.469]], "sites_fractional": [["Mo", 0.1698, 0.6731, 0.0632], ["S", 0.8369, 0.3399, 0.0038], ["S", 0.8376, 0.3389, 0.1207], ["Mo", 0.3354, 0.0053, 0.0631], ["S", 0.0034, 0.6737, 0.0044], ["S", 0.0024, 0.673, 0.1217], ["Mo", 0.1695, 0.1729, 0.063], ["S", 0.8364, 0.8398, 0.0043], ["S", 0.8362, 0.8405, 0.1218], ["Mo", 0.3363, 0.5065, 0.0635], ["S", 0.0036, 0.173, 0.004], ["S", 0.0035, 0.1739, 0.1215], ["Mo", 0.5028, 0.8396, 0.0635], ["S", 0.171, 0.5077, 0.0043], ["S", 0.1691, 0.5064, 0.1218], ["Mo", 0.5019, 0.3392, 0.0629], ["S", 0.1692, 0.006, 0.0044], ["S", 0.1694, 0.0066, 0.1218], ["Mo", 0.6693, 0.6742, 0.0631], ["S", 0.3359, 0.3401, 0.0043], ["S", 0.3358, 0.3393, 0.1219], ["Mo", 0.8368, 0.0064, 0.0628], ["S", 0.5028, 0.6738, 0.0053], ["S", 0.5029, 0.6731, 0.1221], ["Mo", 0.6698, 0.1725, 0.0624], ["S", 0.3362, 0.8392, 0.0046], ["S", 0.3358, 0.8398, 0.122], ["Mo", 0.8363, 0.5063, 0.0627], ["S", 0.5018, 0.172, 0.0041], ["S", 0.503, 0.1725, 0.1214], ["Mo", 0.0025, 0.8399, 0.0632], ["S", 0.6689, 0.5067, 0.0043], ["S", 0.6687, 0.5073, 0.121], ["Mo", 0.0041, 0.34, 0.0625], ["S", 0.6694, 0.0052, 0.0041], ["S", 0.6712, 0.0081, 0.1212], ["O", 0.8124, 0.9915, 0.7524], ["O", 0.1542, 0.5854, 0.5329], ["O", 0.7325, 0.4902, 0.637], ["Ti", 0.5251, 0.1237, 0.4481], ["O", 0.5294, 0.8242, 0.6014], ["Ti", 0.1187, 0.5405, 0.4553], ["O", 0.4241, 0.8884, 0.7301], ["N", 0.5721, 0.88, 0.235], ["Ti", 0.9939, 0.4944, 0.5614], ["Ti", 0.1539, 0.1675, 0.5759], ["Ti", 0.839, 0.9341, 0.5984], ["O", 0.5285, 0.1147, 0.381], ["N", 0.5434, 0.7519, 0.6923], ["O", 0.2108, 0.0486, 0.6006], ["Al", 0.2229, 0.2368, 0.3554], ["Al", 0.8067, 0.1316, 0.7236], ["O", 0.7069, 0.4495, 0.786], ["Ti", 0.0034, 0.3673, 0.337], ["Al", 0.2472, 0.8538, 0.6865], ["N", 0.7506, 0.6418, 0.3917], ["O", 0.2859, 0.3022, 0.5341], ["O", 0.9698, 0.3643, 0.4971], ["O", 0.4802, 0.6769, 0.4078], ["Ti", 0.6674, 0.7086, 0.4347], ["Ti", 0.6873, 0.1601, 0.3316], ["Ti", 0.8642, 0.1727, 0.518], ["Ti", 0.9325, 0.6596, 0.4012], ["O", 0.0838, 0.7448, 0.3514], ["Ti", 0.2841, 0.3592, 0.69], ["O", 0.4824, 0.2427, 0.4978], ["O", 0.3829, 0.9473, 0.642], ["O", 0.2897, 0.2813, 0.4207], ["N", 0.1427, 0.5178, 0.3831], ["Al", 0.6067, 0.4199, 0.4758], ["Ti", 0.878, 0.5977, 0.7679], ["O", 0.9584, 0.5273, 0.7309], ["O", 0.5028, 0.2401, 0.7099], ["O", 0.3605, 0.6585, 0.2932], ["Ti", 0.2882, 0.1839, 0.4756], ["N", 0.9582, 0.1427, 0.5804], ["Ti", 0.548, 0.8976, 0.5277], ["N", 0.8418, 0.2487, 0.3862], ["Al", 0.3665, 0.0345, 0.5878], ["Al", 0.0729, 0.4908, 0.6934], ["O", 0.5075, 0.0396, 0.5501], ["O", 0.1159, 0.0563, 0.5027], ["Al", 0.3292, 0.1259, 0.7464], ["N", 0.3213, 0.0371, 0.4481], ["O", 0.5134, 0.0257, 0.2947], ["O", 0.6609, 0.3425, 0.4303], ["O", 0.9552, 0.6494, 0.5695], ["O", 0.9511, 0.2893, 0.7012], ["O", 0.4891, 0.4675, 0.2554], ["O", 0.8297, 0.2811, 0.2872], ["O", 0.9317, 0.8732, 0.3221], ["O", 0.7226, 0.3835, 0.2168], ["Al", 0.3613, 0.6871, 0.725], ["Al", 0.7744, 0.5904, 0.5804], ["O", 0.7668, 0.5855, 0.2913], ["O", 0.6807, 0.1447, 0.7623], ["O", 0.035, 0.4527, 0.6263], ["O", 0.3611, 0.6468, 0.7907], ["Ti", 0.629, 0.4287, 0.2663], ["Ti", 0.632, 0.2508, 0.5539], ["N", 0.4994, 0.2304, 0.6026], ["N", 0.4424, 0.1203, 0.7965], ["Al", 0.5077, 0.9929, 0.7862], ["O", 0.0781, 0.5192, 0.291], ["O", 0.7813, 0.9006, 0.4143], ["O", 0.9009, 0.9286, 0.6635], ["O", 0.5243, 0.9438, 0.4579], ["O", 0.9214, 0.1178, 0.4635], ["Al", 0.4454, 0.5583, 0.2994], ["Ti", 0.1998, 0.6538, 0.333], ["O", 0.877, 0.7546, 0.7335], ["Ti", 0.6047, 0.2625, 0.7693], ["O", 0.2501, 0.7418, 0.4506], ["O", 0.2576, 0.4772, 0.4645], ["O", 0.381, 0.8258, 0.358], ["O", 0.0836, 0.8067, 0.6507], ["Ti", 0.5252, 0.8489, 0.3039], ["N", 0.9445, 0.5349, 0.4437], ["Ti", 0.0899, 0.9314, 0.3577], ["O", 0.7011, 0.702, 0.5971], ["Al", 0.7659, 0.7203, 0.3261], ["O", 0.2374, 0.4871, 0.7118], ["O", 0.9857, 0.6736, 0.8232], ["N", 0.728, 0.0691, 0.6584], ["N", 0.5141, 0.5143, 0.4689], ["O", 0.7947, 0.7692, 0.4881], ["N", 0.8085, 0.2835, 0.5781], ["O", 0.646, 0.7292, 0.7902], ["O", 0.1926, 0.9619, 0.723], ["N", 0.0319, 0.8318, 0.4368], ["O", 0.3895, 0.5426, 0.5871], ["N", 0.2536, 0.0914, 0.3325], ["Al", 0.8208, 0.3418, 0.4426], ["O", 0.0422, 0.0452, 0.3999], ["Ti", 0.1954, 0.8697, 0.4745], ["Ti", 0.5295, 0.6561, 0.6261], ["O", 0.7084, 0.1951, 0.4877], ["O", 0.7159, 0.0095, 0.3377], ["Ti", 0.5446, 0.9215, 0.661], ["O", 0.6096, 0.7225, 0.3115], ["N", 0.4888, 0.6259, 0.8833], ["O", 0.2663, 0.2419, 0.7398], ["O", 0.4723, 0.4662, 0.6673], ["Ti", 0.7296, 0.8131, 0.735], ["O", 0.7026, 0.4557, 0.5334], ["N", 0.0504, 0.2288, 0.3416], ["Ti", 0.5599, 0.3581, 0.6528], ["O", 0.2123, 0.6817, 0.6948], ["O", 0.4671, 0.7175, 0.5093], ["Ti", 0.3851, 0.5217, 0.516], ["Al", 0.0146, 0.8792, 0.6934], ["Al", 0.4266, 0.111, 0.3256], ["O", 0.187, 0.2666, 0.636], ["O", 0.5723, 0.2773, 0.3082], ["Ti", 0.9376, 0.9368, 0.4611], ["Ti", 0.8971, 0.2387, 0.6281], ["O", 0.3589, 0.4306, 0.3482], ["O", 0.5353, 0.9013, 0.831], ["Al", 0.3764, 0.4825, 0.4143], ["Al", 0.5217, 0.7395, 0.831], ["Al", 0.0778, 0.8363, 0.5852], ["O", 0.9555, 0.8933, 0.5699], ["Ti", 0.8895, 0.094, 0.3826], ["O", 0.2259, 0.8808, 0.546], ["O", 0.7327, 0.9674, 0.538], ["Al", 0.4165, 0.7939, 0.4195], ["H", 0.5926, 0.8169, 0.2132], ["H", 0.8, 0.4614, 0.2001], ["H", 0.5642, 0.953, 0.2144], ["H", 0.8118, 0.3275, 0.2584], ["H", 0.4279, 0.6145, 0.9133], ["H", 0.0708, 0.6765, 0.8333], ["H", 0.3127, 0.5476, 0.7975], ["H", 0.5415, 0.5744, 0.8898]]}, "structure_after_r2scan": {"lattice_angstrom": [[11.0, 0.0, 0.0], [-5.5, 9.526, 0.0], [0.0, 0.0, 26.469]], "sites_fractional": [["Mo", 0.2142, 0.7046, 0.0609], ["S", 0.8808, 0.3713, 0.0018], ["S", 0.8815, 0.3714, 0.1196], ["Mo", 0.3806, 0.0379, 0.0606], ["S", 0.0477, 0.7048, 0.0019], ["S", 0.0474, 0.7047, 0.1199], ["Mo", 0.2142, 0.2048, 0.0608], ["S", 0.881, 0.8719, 0.0018], ["S", 0.8812, 0.8719, 0.12], ["Mo", 0.3811, 0.5381, 0.0611], ["S", 0.0475, 0.2046, 0.0018], ["S", 0.0478, 0.205, 0.1198], ["Mo", 0.5475, 0.8718, 0.0613], ["S", 0.2148, 0.5384, 0.0019], ["S", 0.2142, 0.5379, 0.12], ["Mo", 0.5471, 0.3711, 0.0608], ["S", 0.2139, 0.038, 0.0017], ["S", 0.2142, 0.0381, 0.1198], ["Mo", 0.7147, 0.7056, 0.0609], ["S", 0.3809, 0.3717, 0.0018], ["S", 0.3807, 0.371, 0.1199], ["Mo", 0.8809, 0.0383, 0.0609], ["S", 0.5482, 0.706, 0.0026], ["S", 0.5478, 0.7045, 0.1201], ["Mo", 0.7139, 0.2049, 0.0608], ["S", 0.3811, 0.871, 0.0019], ["S", 0.3803, 0.8716, 0.12], ["Mo", 0.8809, 0.5381, 0.0607], ["S", 0.5473, 0.2047, 0.0017], ["S", 0.5465, 0.204, 0.1197], ["Mo", 0.0474, 0.8715, 0.0608], ["S", 0.714, 0.5384, 0.0018], ["S", 0.7138, 0.5388, 0.1193], ["Mo", 0.0479, 0.3715, 0.0607], ["S", 0.7138, 0.0379, 0.002], ["S", 0.7148, 0.0391, 0.1199], ["O", 0.7973, 0.9792, 0.7524], ["O", 0.1445, 0.5772, 0.5335], ["O", 0.7213, 0.4751, 0.6396], ["Ti", 0.5161, 0.1178, 0.4485], ["O", 0.5273, 0.8187, 0.6028], ["Ti", 0.109, 0.5325, 0.4549], ["O", 0.4089, 0.8785, 0.731], ["N", 0.5698, 0.877, 0.2351], ["Ti", 0.9836, 0.4858, 0.5614], ["Ti", 0.1428, 0.1597, 0.5761], ["Ti", 0.8293, 0.9256, 0.5976], ["O", 0.5187, 0.1074, 0.3814], ["N", 0.5281, 0.7407, 0.6941], ["O", 0.2, 0.0406, 0.6003], ["Al", 0.2149, 0.2324, 0.3554], ["Al", 0.7938, 0.121, 0.7245], ["O", 0.6849, 0.4413, 0.7819], ["Ti", 0.9937, 0.3609, 0.3371], ["Al", 0.2334, 0.8441, 0.6874], ["N", 0.7456, 0.637, 0.3911], ["O", 0.2777, 0.2961, 0.5351], ["O", 0.9592, 0.3568, 0.4964], ["O", 0.4706, 0.6699, 0.4091], ["Ti", 0.6594, 0.7028, 0.4342], ["Ti", 0.6797, 0.1563, 0.332], ["Ti", 0.8549, 0.1645, 0.5184], ["Ti", 0.9263, 0.6551, 0.402], ["O", 0.0746, 0.7397, 0.3515], ["Ti", 0.2722, 0.3514, 0.6902], ["O", 0.4722, 0.2348, 0.4993], ["O", 0.3687, 0.9346, 0.6421], ["O", 0.2793, 0.2735, 0.421], ["N", 0.134, 0.514, 0.383], ["Al", 0.5959, 0.4118, 0.478], ["Ti", 0.8594, 0.587, 0.7666], ["O", 0.9417, 0.5169, 0.7305], ["O", 0.4879, 0.2234, 0.7101], ["O", 0.3537, 0.654, 0.2927], ["Ti", 0.2778, 0.1771, 0.4764], ["N", 0.9472, 0.1358, 0.5803], ["Ti", 0.538, 0.8902, 0.5277], ["N", 0.8327, 0.2451, 0.3862], ["Al", 0.3534, 0.0232, 0.5881], ["Al", 0.0585, 0.4803, 0.6938], ["O", 0.494, 0.0291, 0.5505], ["O", 0.1041, 0.0546, 0.5027], ["Al", 0.3154, 0.1164, 0.7475], ["N", 0.3123, 0.0297, 0.45], ["O", 0.5045, 0.0185, 0.2953], ["O", 0.651, 0.3349, 0.4325], ["O", 0.9436, 0.6393, 0.571], ["O", 0.9375, 0.2791, 0.702], ["O", 0.4816, 0.4609, 0.2562], ["O", 0.8231, 0.2752, 0.2872], ["O", 0.9231, 0.8689, 0.3214], ["O", 0.7138, 0.3756, 0.2164], ["Al", 0.3451, 0.6765, 0.7263], ["Al", 0.7631, 0.5773, 0.5835], ["O", 0.7589, 0.5792, 0.2909], ["O", 0.6672, 0.1332, 0.7632], ["O", 0.0223, 0.4422, 0.6267], ["O", 0.3434, 0.6361, 0.7919], ["Ti", 0.6213, 0.4222, 0.2661], ["Ti", 0.6201, 0.2412, 0.5547], ["N", 0.4874, 0.2187, 0.6032], ["N", 0.4302, 0.1122, 0.7974], ["Al", 0.4925, 0.9818, 0.7873], ["O", 0.0714, 0.513, 0.2909], ["O", 0.771, 0.8936, 0.4139], ["O", 0.8957, 0.928, 0.6618], ["O", 0.516, 0.9367, 0.4581], ["O", 0.9094, 0.1102, 0.4629], ["Al", 0.4379, 0.553, 0.2997], ["Ti", 0.1907, 0.6485, 0.3324], ["O", 0.8601, 0.7453, 0.7325], ["Ti", 0.5921, 0.2511, 0.7697], ["O", 0.2428, 0.7334, 0.4512], ["O", 0.247, 0.469, 0.4647], ["O", 0.3713, 0.8193, 0.3583], ["O", 0.0704, 0.7992, 0.6513], ["Ti", 0.5164, 0.8438, 0.3036], ["N", 0.9346, 0.529, 0.4454], ["Ti", 0.08, 0.9257, 0.3576], ["O", 0.6911, 0.6892, 0.5994], ["Al", 0.7583, 0.7146, 0.3253], ["O", 0.2225, 0.477, 0.7125], ["O", 0.9583, 0.6575, 0.8237], ["N", 0.713, 0.0625, 0.6594], ["N", 0.5036, 0.5067, 0.4699], ["O", 0.7822, 0.7622, 0.4879], ["N", 0.7977, 0.275, 0.5782], ["O", 0.6281, 0.7168, 0.7932], ["O", 0.1788, 0.9525, 0.7241], ["N", 0.0249, 0.8268, 0.4382], ["O", 0.3778, 0.5355, 0.5883], ["N", 0.2448, 0.0862, 0.3333], ["Al", 0.8114, 0.3349, 0.4441], ["O", 0.0309, 0.0367, 0.4002], ["Ti", 0.1871, 0.8595, 0.4749], ["Ti", 0.5191, 0.6483, 0.627], ["O", 0.698, 0.1865, 0.4888], ["O", 0.7096, 0.0065, 0.3381], ["Ti", 0.5316, 0.9133, 0.6618], ["O", 0.6007, 0.716, 0.3129], ["N", 0.4591, 0.6077, 0.8848], ["O", 0.2566, 0.2348, 0.7398], ["O", 0.4605, 0.4553, 0.6677], ["Ti", 0.7098, 0.7985, 0.7378], ["O", 0.691, 0.4467, 0.5355], ["N", 0.0414, 0.2231, 0.3424], ["Ti", 0.5467, 0.3459, 0.6542], ["O", 0.1966, 0.6714, 0.6959], ["O", 0.4544, 0.7095, 0.5112], ["Ti", 0.3734, 0.513, 0.5169], ["Al", 0.0011, 0.8723, 0.6937], ["Al", 0.4182, 0.1048, 0.3258], ["O", 0.1733, 0.2569, 0.6367], ["O", 0.5657, 0.2707, 0.3086], ["Ti", 0.9287, 0.9301, 0.4611], ["Ti", 0.8841, 0.2296, 0.6285], ["O", 0.3498, 0.4259, 0.3488], ["O", 0.5192, 0.8897, 0.8321], ["Al", 0.3674, 0.4751, 0.4151], ["Al", 0.5012, 0.7263, 0.8333], ["Al", 0.0648, 0.8267, 0.5858], ["O", 0.9447, 0.8845, 0.5683], ["Ti", 0.8783, 0.0873, 0.3835], ["O", 0.2122, 0.8697, 0.5465], ["O", 0.7232, 0.9605, 0.5377], ["Al", 0.4086, 0.7883, 0.4193], ["H", 0.5782, 0.8071, 0.2125], ["H", 0.7894, 0.4509, 0.1977], ["H", 0.5649, 0.9518, 0.2146], ["H", 0.8047, 0.3211, 0.2583], ["H", 0.3958, 0.5985, 0.9139], ["H", 0.0391, 0.6597, 0.8384], ["H", 0.2925, 0.5371, 0.7994], ["H", 0.5188, 0.5661, 0.8952]]}, "definitions": "The barrier for holes is the channel's valence edge less the insulator's, and that for electrons is the insulator's conduction edge less the channel's. By our own rule, the glass's valence edge passes over one filled level for every 20 anions, which in oxides usually puts it 0.2 to 0.7 eV under the highest, and with nitrogen can put it further. Its conduction edge passes over up to as many empty levels that are spread over fewer than ten atoms.", "run_times": ["r²SCAN and HSE06 on the channel in our DFT code, 2 runs (3 to 12 atoms): 8 to 30 s each on 16 vCPUs (AMD EPYC, Intel Xeon).", "melt, quench and vibrations of the glass with PET-MAD, 6 runs (113 atoms): 2,168 to 2,522 s each on 4 vCPUs (AMD EPYC).", "r²SCAN relaxation of the glass in our DFT code, 6 runs (113 atoms): 167 to 405 s each on 16 vCPUs (AMD EPYC).", "levels of the glass in our DFT code, once with HSE06 and twice with dielectric-dependent PBE0, 6 runs (113 atoms): 257 to 514 s each on 16 vCPUs (AMD EPYC).", "melt and quench of the film with PET-MAD, 16 runs (138 atoms): 1,453 to 4,272 s each on 4 vCPUs (AMD EPYC, Intel Xeon).", "relaxation of the sheet on the film with PET-MAD and D3, 16 runs (174 atoms): 277 to 660 s each on 4 vCPUs (AMD EPYC, Intel Xeon).", "r²SCAN+rVV10 relaxation of the stack in our DFT code, 16 runs (174 atoms): 69 to 223 s each on 16 vCPUs (AMD EPYC, Intel Xeon)."]}